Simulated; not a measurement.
{"formula": "YRh2", "space_group": "Fd-3m", "property": "relaxed structure and ground state", "method": {"name": "BEEF-vdW", "program": "VASP 6.6.1", "in_general": "The crystal is relaxed with density functional theory in VASP, a plane-wave PAW code, using BEEF-vdW, a nonlocal van der Waals functional that was trained on molecules, solids and surfaces, with spin. DFT starts from a learned potential's guess (PET-MAD or PET-OMat) where that lies near the starting structure, and from the starting structure too where the guess goes far. A few collinear magnetic orders are tried wherever a moment survives, and the relaxation keeps the starting symmetry unless such an order lowers it. All this is at 0 K, for perfectly ordered crystals, without zero-point energy, spin–orbit coupling or a Hubbard U. VASP gives the energies, forces and stresses, and our own optimiser moves the atoms and the cell, with the stress corrected for the finite cutoff."}, "structure": {"origin_choice": 2, "cell": {"a": 7.583}, "sites": [["Y", "8a", 0.125, 0.125, 0.125], ["Rh", "16d", 0.5, 0.5, 0.5]], "relaxed_in": "BEEF-vdW", "starting_structure": "a measured one from the Crystallography Open Database", "before_relaxation": {"space_group": "Fd-3m", "origin_choice": 2, "cell": {"a": 7.488}, "sites": [["Y", "8a", 0.125, 0.125, 0.125], ["Rh", "16d", 0.5, 0.5, 0.5]]}}, "values": {"volume_Å3_per_atom": 18.17, "density_g_per_cm3": 8.98, "formation_energy_eV_per_atom": -0.745, "band_gap_eV": 0.0, "magnetic_order": "none"}, "measured": ["Measured at an unlisted temperature: a = 7.488 Å (Transactions of the American Society for Metals 53, 479, 1961; COD 1537870). The relaxed volume is 3.9% larger."], "notes_on_the_results": {"notes": ["Relaxed YRh₂: space group Fd-3m, 6 atoms in the primitive cell, 18.17 Å³ per atom, 8.98 g/cm³", "Neighbours: Y has 12 Rh at 3.14 Å and 4 Y at 3.28 Å. Rh has 6 Rh at 2.68 Å and 6 Y at 3.14 Å [icosahedron].", "Formation energy: −0.745 eV per atom, from hcp Y (space group P6_3/mmc) and fcc Rh (space group Fm-3m).", "Magnetism: no moments. No lower state came from starting with parallel spins.", "Band gap (BEEF-vdW): none, so it is a metal. The density of states at the Fermi level, averaged over about 0.1 eV, is 0.54 per eV per atom."]}, "run_times": {"this_calculation": ["VASP, BEEF-vdW single point, 4 runs (6 atoms): from 28 s (6×6×6 k-mesh, light settings) to 92 s (432 k-points) on 16 vCPUs (AMD EPYC), summing to 3.3 min.", "The learned potential PET-OMat, finite-difference Hessian to precondition DFT's relaxation (6 atoms): 12 s on 4 vCPUs (AMD EPYC).", "VASP, BEEF-vdW relaxation (6 atoms, 6×6×6 k-mesh, 3 steps): 97 s on 16 vCPUs (AMD EPYC).", "VASP, BEEF-vdW single point with band energies (6 atoms, 432 k-points, bands at 45 k-points): 69 s on 16 vCPUs (AMD EPYC).", "Together these used 98 vCPU-minutes."]}}